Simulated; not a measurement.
{"material": "P6₃/mmc CuS(0001) on P6₃/mmc Ti₂AlC(0001)", "family": "joints between two conductors", "design": {"substrate": "Ti2AlC", "film": "CuS", "fit": 1}, "method": "One abrupt interface between two stoichiometric slabs in vacuum, at 0 K, with the film strained to the substrate. Indices are on the axes of each space group's standard setting. Each crystal was relaxed beforehand in r²SCAN+rVV10 in VASP. The learned potential PET-MAD ranked its faces and endings, and with D3 chose the arrangement, and but for magnetic metals and some other magnets set the film's thinning and inner displacements and each slab's far face, which DFT holds as they are. r²SCAN+rVV10 in our DFT code (PAW, 480 eV, dipole correction) relaxed up to 6 Å on each side of the interface, and the same atoms of each slab alone, for up to three pairs of endings. The values are those of the pair with the highest work of separation less the cost of its two cuts, which is the potential's less what the bare slabs gain in DFT.", "check_against_measurements": {"summary": "The works were compared with published values for 30 pairs. The 6 pairs of solid elements, whose values rest on estimated surface energies, were 0.27 J/m² off (root mean square), but the 24 of a metal on a carbide, nitride or boride, mostly measured as liquid drops and then raised by 28% (the median by which the solid metals' calculated surface energies exceed their liquids' measured surface tensions), were 1.3 J/m² too high on average, and their differences hardly beat predicting none (1.15 against 1.26 J/m²). The work functions of 41 faces, nearly all of elements, were 0.31 eV off, and 0.11 eV too low on average. Works between other compounds, and the distance, are unchecked. About a fifth of the library was added after this comparison: most of its magnets, ordered alloys and semimetals, every crystal of over 24 atoms, and those with Pr, Nd or a noble gas.", "properties": {"work of separation": {"bar": "missed, with an error in a change of 1.18 J/m², against a bar of 0.45 and 1.44 for predicting no change", "least_change_taken_as_resolved": "1.45 J/m²"}, "contact potential": {"bar": "missed, with an error in a change of 0.41 eV, against a bar of 0.30 and 0.82 for predicting no change", "least_change_taken_as_resolved": "0.45 eV"}}}, "warnings": ["Nothing tests how far the two crystals would react in time, or whether this interface could be grown. Other faces, endings or oxygen contents can give very different values."], "caution": "Some of these results are doubtful; see the notes after them.", "substrate": {"formula": "Ti2AlC", "space_group": "P6_3/mmc", "lattice_lengths_A": [3.052, 3.052, 13.682], "face": "(0001)", "cells_in_the_ending": 1, "outer_planes_before_relaxing": "Ti, C at 1.1 Å, Ti at 2.3 Å", "on_the_relaxed_bare_face": "each element's outermost atom lies at a depth of 0.0 Å for Ti, 1.1 Å for C and 4.6 Å for Al", "bare_work_function_eV": 4.82}, "film": {"formula": "CuS", "space_group": "P6_3/mmc", "lattice_lengths_A": [3.755, 3.755, 16.253], "face": "(0001)", "cells_in_the_ending": 1, "outer_planes_before_relaxing": "Cu, S at 0.7 Å, S at 2.8 Å", "on_the_relaxed_bare_face": "each element's outermost atom lies at a depth of 0.0 Å for Cu and 0.3 Å for S", "note": "The lattice lengths are the unstrained crystal's, and the bare levels the strained film's.", "bare_work_function_eV": 3.56}, "fit": "9 cells of CuS(0001) on 13 of Ti₂AlC(0001), with [1-210] along [7-5-20], in 104.9 Å² and 212 atoms; the film is strained by −2.3% and −2.3% in the plane and +1.1% along its normal", "values": {"work_of_separation_J_per_m2": 5.57, "shortest_distance_across_A": 2.31, "contact_potential_eV": -1.26}, "standard_errors": {}, "definitions": {"work_of_separation_J_per_m2": "The energy to part the interface into two relaxed slabs, with the film still strained.", "shortest_distance_across_A": "The shortest distance between an atom of the substrate and one of the film.", "contact_potential_eV": "The film's work function less the substrate's, on the bare faces that join."}, "search": ["the learned potential PET-MAD, with D3's dispersion, relaxed 64 placings of 4 pairs of endings, and has a work of separation of 5.75 J/m² for this one", "Ti₂AlC ends, before relaxing and in one cell of its face, in Ti, C at 1.1 Å, Ti at 2.3 Å", "CuS ends, before relaxing and in one cell of its face, in Cu, S at 0.7 Å, S at 2.8 Å"], "other_endings": ["in the same DFT with CuS ending in CuS, Cu at 2.3 Å, which ranks 1.96 J/m² behind: contact potential +0.54 eV and work of separation 3.63 J/m², with a bare work function of 5.36 eV for CuS and S–Ti nearest across (its joined cell's furthest atom, of Cu, moved 0.99 Å)"], "bonding": "shortest distance across 2.31 Å (S–Ti, the film's atom first); contacts within 1.17 times their covalent radii and 0.7 Å of both atoms' shortest: S–Ti 25.7 per nm² at 2.31–2.92 Å, Cu–Ti 11.4 per nm² at 2.86–3.41 Å", "structure": {"cell_A": [[-3.052, 10.572, 0.0], [-7.63, -7.929, 0.0], [0.0, 0.0, 40.96]], "symbols": "Al Ti C Ti Al Ti C Ti Al Ti C Ti Al Ti C Ti Al Ti C Ti Al Ti C Ti Al Ti C Ti Al Ti C Ti Al Ti C Ti Al Ti C Ti Al Ti C Ti Al Ti C Ti Al Ti C Ti Al Ti C Ti Al Ti C Ti Al Ti C Ti Al Ti C Ti Al Ti C Ti Al Ti C Ti Al Ti C Ti Al Ti C Ti Al Ti C Ti Al Ti C Ti Al Ti C Ti Al Ti C Ti Al Ti C Ti Cu S Cu S S Cu Cu S Cu S S Cu Cu S Cu S S Cu Cu S Cu S S Cu Cu S Cu S S Cu Cu S Cu S S Cu Cu S Cu S S Cu Cu S Cu S S Cu Cu S Cu S S Cu Cu S Cu S S Cu Cu S Cu S S Cu Cu S Cu S S Cu Cu S Cu S S Cu Cu S Cu S S Cu Cu S Cu S S Cu Cu S Cu S S Cu Cu S Cu S S Cu Cu S Cu S S Cu", "substrate_atoms": 104, "positions_from_the_learned_potential_A": [[-6.1, -3.53, 6.7], [-4.58, -4.41, 8.93], [-6.1, -5.29, 10.1], [-6.1, -3.52, 11.24], [-4.58, -4.41, 13.49], [-6.11, -3.53, 15.77], [-6.1, -5.3, 16.94], [-4.53, -4.45, 18.05], [-7.62, -0.88, 6.7], [-6.1, -1.76, 8.93], [-7.63, -2.64, 10.1], [-7.63, -0.88, 11.24], [-6.1, -1.76, 13.49], [-7.63, -0.88, 15.77], [-7.62, -2.62, 16.87], [-6.1, -1.76, 18.15], [-9.15, 1.76, 6.7], [-7.63, 0.88, 8.93], [-9.15, -0.0, 10.1], [-9.15, 1.76, 11.24], [-7.63, 0.88, 13.49], [-9.17, 1.75, 15.79], [-9.16, -0.0, 16.94], [-7.6, 0.86, 18.06], [-4.57, -0.88, 6.7], [-3.05, -1.76, 8.93], [-4.58, -2.64, 10.1], [-4.58, -0.88, 11.24], [-3.05, -1.76, 13.49], [-4.57, -0.89, 15.77], [-4.61, -2.66, 16.87], [-3.08, -1.78, 18.06], [-6.1, 1.76, 6.7], [-4.58, 0.88, 8.93], [-6.1, -0.0, 10.1], [-6.1, 1.76, 11.24], [-4.58, 0.88, 13.49], [-6.1, 1.73, 15.72], [-6.08, -0.02, 16.87], [-4.56, 0.94, 18.05], [-7.62, 4.4, 6.7], [-6.1, 3.52, 8.93], [-7.63, 2.64, 10.1], [-7.63, 4.4, 11.24], [-6.1, 3.52, 13.49], [-7.67, 4.38, 15.73], [-7.62, 2.61, 16.9], [-6.08, 3.53, 17.91], [-3.05, 1.76, 6.7], [-1.52, 0.88, 8.93], [-3.05, -0.0, 10.1], [-3.05, 1.76, 11.24], [-1.53, 0.88, 13.49], [-3.01, 1.73, 15.73], [-3.04, 0.0, 16.94], [-1.51, 0.93, 18.15], [-4.57, 4.4, 6.7], [-3.05, 3.52, 8.93], [-4.58, 2.64, 10.1], [-4.58, 4.4, 11.24], [-3.05, 3.52, 13.49], [-4.58, 4.4, 15.66], [-4.55, 2.63, 16.81], [-3.07, 3.54, 17.91], [-6.1, 7.05, 6.7], [-4.58, 6.17, 8.93], [-6.1, 5.29, 10.1], [-6.1, 7.05, 11.24], [-4.58, 6.17, 13.49], [-6.13, 7.06, 15.72], [-6.12, 5.27, 16.81], [-4.58, 6.14, 17.9], [-7.62, -6.17, 6.7], [-9.15, 3.52, 8.93], [-10.68, 2.64, 10.1], [-7.63, -6.17, 11.24], [-9.16, 3.52, 13.49], [-7.62, -6.19, 15.79], [-10.68, 2.64, 16.99], [-9.12, 3.49, 18.15], [-1.52, 4.4, 6.7], [-7.63, -4.41, 8.93], [-1.52, 2.64, 10.1], [-1.52, 4.4, 11.24], [-7.63, -4.41, 13.49], [-1.5, 4.42, 15.72], [-1.5, 2.66, 16.9], [-7.63, -4.37, 18.05], [-3.05, 7.05, 6.7], [-9.15, -1.76, 8.93], [-3.05, 5.29, 10.1], [-3.05, 7.05, 11.24], [-9.16, -1.76, 13.49], [-3.05, 7.09, 15.73], [-3.06, 5.3, 16.81], [-9.22, -1.78, 18.05], [-1.52, -0.88, 6.7], [-3.05, 8.81, 8.93], [-4.58, 7.93, 10.1], [-1.52, -0.88, 11.24], [-3.05, 8.81, 13.49], [-1.52, -0.87, 15.79], [-4.61, 7.93, 16.9], [-3.1, 8.8, 18.15], [-9.16, 1.16, 34.26], [-7.12, 1.75, 34.23], [-7.12, 1.76, 31.95], [-7.63, -0.3, 31.16], [-7.63, -0.3, 29.07], [-9.16, 1.17, 28.33], [-7.12, 1.76, 26.01], [-9.16, 1.17, 26.01], [-9.1, 1.16, 23.66], [-7.7, -0.37, 22.89], [-9.07, 1.49, 19.84], [-8.86, 3.46, 20.98], [-2.03, -0.6, 34.26], [-3.05, 10.56, 34.23], [-10.68, 2.64, 31.95], [-3.56, 8.51, 31.16], [-3.56, 8.51, 29.07], [-2.04, -0.59, 28.33], [-3.05, 10.57, 26.01], [-2.04, -0.59, 26.01], [-2.08, -0.63, 23.66], [-3.54, 8.48, 23.1], [-1.8, -0.82, 19.84], [-1.61, 1.17, 20.97], [-5.6, 0.28, 34.26], [-3.56, 0.87, 34.23], [-3.56, 0.88, 31.95], [-4.07, -1.18, 31.16], [-4.07, -1.18, 29.07], [-5.6, 0.29, 28.33], [-3.56, 0.88, 26.01], [-5.6, 0.29, 26.01], [-5.69, 0.35, 23.56], [-4.1, -1.07, 22.89], [-5.88, 0.28, 19.9], [-5.46, 2.54, 20.52], [-7.12, -5.89, 34.26], [-8.14, 5.27, 34.23], [-8.14, 5.28, 31.95], [-8.64, 3.22, 31.16], [-8.65, 3.23, 29.07], [-7.12, -5.88, 28.33], [-8.14, 5.28, 26.01], [-7.12, -5.88, 26.01], [-7.14, -5.82, 23.66], [-8.63, 3.27, 23.11], [-7.43, -5.96, 19.84], [-6.37, -3.98, 20.68], [-3.05, 2.92, 34.26], [-1.02, 3.51, 34.23], [-8.64, -4.41, 31.95], [-1.52, 1.46, 31.16], [-1.53, 1.46, 29.07], [-3.05, 2.93, 28.33], [-1.02, 3.52, 26.01], [-3.05, 2.94, 26.01], [-3.21, 2.89, 23.59], [-1.57, 1.46, 23.1], [-3.22, 2.38, 19.9], [-2.51, 4.57, 20.53], [-6.61, 3.8, 34.26], [-4.58, 4.39, 34.23], [-4.57, 4.4, 31.95], [-5.08, 2.34, 31.16], [-5.09, 2.35, 29.07], [-6.61, 3.81, 28.33], [-4.58, 4.4, 26.01], [-6.61, 3.82, 26.01], [-6.56, 3.98, 23.59], [-5.23, 2.4, 22.78], [-7.0, 4.25, 19.9], [-5.75, 6.1, 20.52], [-8.14, -2.36, 34.26], [-6.1, -1.78, 34.23], [-6.1, -1.77, 31.95], [-6.61, -3.82, 31.16], [-6.61, -3.82, 29.07], [-8.14, -2.35, 28.33], [-6.1, -1.76, 26.01], [-8.14, -2.35, 26.01], [-8.14, -2.46, 23.56], [-6.51, -3.84, 22.89], [-7.97, -2.58, 19.9], [-7.89, -0.42, 20.68], [-4.07, 6.45, 34.26], [-2.03, 7.03, 34.23], [-9.66, -0.89, 31.95], [-2.54, 4.99, 31.16], [-2.54, 4.99, 29.07], [-4.07, 6.46, 28.33], [-2.04, 7.05, 26.01], [-4.07, 6.46, 26.01], [-3.95, 6.34, 23.59], [-2.51, 4.84, 22.78], [-3.5, 6.58, 19.89], [-3.26, 8.59, 20.98], [-4.58, -3.24, 34.26], [-5.6, 7.92, 34.23], [-5.59, 7.92, 31.95], [-6.1, 5.87, 31.16], [-6.1, 5.87, 29.07], [-4.58, -3.23, 28.33], [-5.6, 7.93, 26.01], [-4.58, -3.23, 26.01], [-4.48, -3.18, 23.56], [-5.99, 5.98, 22.78], [-4.45, -2.98, 19.9], [-4.07, -0.89, 20.67]], "relaxed_positions_A": [[-6.1, -3.53, 6.7], [-4.58, -4.41, 8.93], [-6.1, -5.29, 10.1], [-6.1, -3.52, 11.24], [-4.58, -4.41, 13.49], [-6.12, -3.53, 15.77], [-6.11, -5.3, 16.94], [-4.55, -4.43, 18.04], [-7.62, -0.88, 6.7], [-6.1, -1.76, 8.93], [-7.63, -2.64, 10.1], [-7.63, -0.88, 11.24], [-6.1, -1.76, 13.49], [-7.63, -0.87, 15.77], [-7.63, -2.61, 16.87], [-6.11, -1.76, 18.12], [-9.15, 1.76, 6.7], [-7.63, 0.88, 8.93], [-9.15, -0.0, 10.1], [-9.15, 1.76, 11.24], [-7.63, 0.88, 13.49], [-9.18, 1.76, 15.79], [-9.18, 0.01, 16.94], [-7.61, 0.86, 18.06], [-4.57, -0.88, 6.7], [-3.05, -1.76, 8.93], [-4.58, -2.64, 10.1], [-4.58, -0.88, 11.24], [-3.05, -1.76, 13.49], [-4.57, -0.89, 15.77], [-4.61, -2.65, 16.87], [-3.09, -1.77, 18.06], [-6.1, 1.76, 6.7], [-4.58, 0.88, 8.93], [-6.1, -0.0, 10.1], [-6.1, 1.76, 11.24], [-4.58, 0.88, 13.49], [-6.1, 1.74, 15.73], [-6.09, -0.02, 16.87], [-4.57, 0.92, 18.03], [-7.62, 4.4, 6.7], [-6.1, 3.52, 8.93], [-7.63, 2.64, 10.1], [-7.63, 4.4, 11.24], [-6.1, 3.52, 13.49], [-7.67, 4.39, 15.74], [-7.63, 2.62, 16.92], [-6.09, 3.53, 17.93], [-3.05, 1.76, 6.7], [-1.52, 0.88, 8.93], [-3.05, -0.0, 10.1], [-3.05, 1.76, 11.24], [-1.53, 0.88, 13.49], [-3.02, 1.74, 15.74], [-3.04, 0.01, 16.94], [-1.51, 0.92, 18.14], [-4.57, 4.4, 6.7], [-3.05, 3.52, 8.93], [-4.58, 2.64, 10.1], [-4.58, 4.4, 11.24], [-3.05, 3.52, 13.49], [-4.58, 4.41, 15.68], [-4.55, 2.64, 16.83], [-3.07, 3.54, 17.93], [-6.1, 7.05, 6.7], [-4.58, 6.17, 8.93], [-6.1, 5.29, 10.1], [-6.1, 7.05, 11.24], [-4.58, 6.17, 13.49], [-6.13, 7.06, 15.73], [-6.13, 5.27, 16.83], [-4.59, 6.15, 17.93], [-7.62, -6.17, 6.7], [-9.15, 3.52, 8.93], [-10.68, 2.64, 10.1], [-7.63, -6.17, 11.24], [-9.16, 3.52, 13.49], [-7.63, -6.18, 15.79], [-10.69, 2.64, 17.0], [-9.13, 3.49, 18.14], [-1.52, 4.4, 6.7], [-7.63, -4.41, 8.93], [-1.52, 2.64, 10.1], [-1.52, 4.4, 11.24], [-7.63, -4.41, 13.49], [-1.51, 4.42, 15.73], [-1.51, 2.66, 16.92], [-7.62, -4.37, 18.06], [-3.05, 7.05, 6.7], [-9.15, -1.76, 8.93], [-3.05, 5.29, 10.1], [-3.05, 7.05, 11.24], [-9.16, -1.76, 13.49], [-3.06, 7.09, 15.74], [-3.06, 5.32, 16.83], [-9.2, -1.77, 18.04], [-1.52, -0.88, 6.7], [-3.05, 8.81, 8.93], [-4.58, 7.93, 10.1], [-1.52, -0.88, 11.24], [-3.05, 8.81, 13.49], [-1.52, -0.86, 15.79], [-4.61, 7.94, 16.92], [-3.1, 8.81, 18.14], [-9.15, 1.17, 34.36], [-7.12, 1.75, 34.32], [-7.12, 1.76, 32.05], [-7.62, -0.29, 31.26], [-7.63, -0.29, 29.17], [-9.15, 1.18, 28.43], [-7.12, 1.77, 26.1], [-9.15, 1.18, 26.1], [-9.09, 1.16, 23.72], [-7.71, -0.37, 22.91], [-9.07, 1.49, 19.87], [-8.84, 3.48, 20.99], [-2.03, -0.6, 34.36], [-3.05, 10.56, 34.32], [-10.68, 2.64, 32.05], [-3.55, 8.52, 31.26], [-3.56, 8.52, 29.17], [-2.03, -0.59, 28.43], [-3.05, 10.58, 26.1], [-2.03, -0.58, 26.1], [-2.08, -0.65, 23.73], [-3.53, 8.5, 23.14], [-1.81, -0.82, 19.87], [-1.65, 1.19, 20.99], [-5.59, 0.28, 34.36], [-3.56, 0.87, 34.32], [-3.55, 0.88, 32.05], [-4.06, -1.18, 31.26], [-4.07, -1.17, 29.17], [-5.59, 0.3, 28.43], [-3.56, 0.88, 26.1], [-5.59, 0.3, 26.1], [-5.7, 0.32, 23.59], [-4.1, -1.07, 22.91], [-5.88, 0.32, 19.91], [-5.44, 2.58, 20.63], [-7.12, -5.88, 34.36], [-8.14, 5.28, 34.32], [-8.13, 5.29, 32.05], [-8.64, 3.23, 31.26], [-8.65, 3.23, 29.17], [-7.12, -5.87, 28.43], [-8.14, 5.29, 26.1], [-7.12, -5.87, 26.1], [-7.15, -5.81, 23.72], [-8.66, 3.27, 23.14], [-7.44, -5.95, 19.87], [-6.36, -3.99, 20.67], [-3.05, 2.93, 34.36], [-1.02, 3.51, 34.32], [-8.64, -4.41, 32.05], [-1.52, 1.47, 31.26], [-1.52, 1.47, 29.17], [-3.05, 2.94, 28.43], [-1.02, 3.53, 26.1], [-3.05, 2.94, 26.1], [-3.19, 2.87, 23.66], [-1.56, 1.44, 23.14], [-3.25, 2.43, 19.94], [-2.55, 4.58, 20.62], [-6.61, 3.81, 34.36], [-4.58, 4.4, 34.32], [-4.57, 4.4, 32.05], [-5.08, 2.35, 31.26], [-5.09, 2.35, 29.17], [-6.61, 3.82, 28.43], [-4.58, 4.41, 26.1], [-6.61, 3.82, 26.1], [-6.6, 3.96, 23.66], [-5.22, 2.39, 22.87], [-6.96, 4.25, 19.94], [-5.73, 6.07, 20.63], [-8.14, -2.36, 34.36], [-6.1, -1.77, 34.32], [-6.1, -1.76, 32.05], [-6.61, -3.82, 31.26], [-6.61, -3.82, 29.17], [-8.14, -2.35, 28.43], [-6.1, -1.76, 26.1], [-8.14, -2.35, 26.1], [-8.12, -2.46, 23.59], [-6.51, -3.84, 22.91], [-8.01, -2.59, 19.91], [-7.91, -0.41, 20.68], [-4.07, 6.45, 34.36], [-2.03, 7.04, 34.32], [-9.66, -0.88, 32.05], [-2.54, 4.99, 31.26], [-2.54, 4.99, 29.17], [-4.07, 6.46, 28.43], [-2.03, 7.05, 26.1], [-4.07, 6.46, 26.1], [-3.95, 6.36, 23.66], [-2.51, 4.85, 22.87], [-3.53, 6.56, 19.94], [-3.25, 8.56, 20.99], [-4.58, -3.24, 34.36], [-5.59, 7.92, 34.32], [-5.59, 7.93, 32.05], [-6.1, 5.87, 31.26], [-6.1, 5.88, 29.17], [-4.58, -3.23, 28.43], [-5.59, 7.93, 26.1], [-4.58, -3.23, 26.1], [-4.5, -3.17, 23.59], [-6.0, 5.97, 22.88], [-4.41, -2.99, 19.91], [-4.04, -0.87, 20.68]], "largest_force_eV_per_A": 0.027}, "notes_on_the_results": {"warnings": ["The joined cell has rearranged, moving an atom of S in CuS by 2.9 Å, and another search could end elsewhere."]}, "run_times": ["structure search with the learned potential PET-MAD and D3 (212 atoms): 677 s on 16 vCPUs (AMD EPYC).", "r²SCAN+rVV10 relaxation of a slab in our DFT code, 5 runs (104 to 212 atoms): 48 to 562 s each on 16 vCPUs (AMD EPYC, Intel Xeon).", "r²SCAN+rVV10 single point of a slab in our DFT code, 2 runs (212 atoms): 401 to 589 s each on 60 vCPUs (Intel Xeon).", "r²SCAN+rVV10 single point of a slab in our DFT code, 3 runs (104 to 108 atoms): 144 to 163 s each on 16 vCPUs (AMD EPYC)."]}